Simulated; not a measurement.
{"formula": "Y3AuZn", "space_group": "Cmcm", "property": "plasma frequency and Fermi velocity", "method": {"name": "r²SCAN", "program": "The DFT code and BoltzTraP2 26.3.1", "known_error": "In our tests on 28 metals, its plasma frequencies missed the measured ones by 13% in the median and were mostly too high, most of all in the magnets Fe and FeSn, at 1.7 and 2.6 times the measured."}, "notes": ["BoltzTraP2 interpolated the bands from 2300 irreducible k-points. The sums over the Fermi surface are at 300 K, without spin–orbit coupling. The plasma frequency is Drude's, unscreened. All electrons are taken to have one mean free path λ, which isn't calculated. Correlations that make electrons heavier are left out.", "These are the figures of the magnetic order that is given, and can change much with that order.", "The remaining notes are on the crystal's structure and ground state.", "r²SCAN can give a metal moments that are too large, or that the real one lacks, and can choose the wrong order."], "structure": {"cell": {"a": 5.051, "b": 19.541, "c": 5.075}, "sites": [["Y", "4c", 0, 0.0667, 0.25], ["Y", "4c", 0, 0.2486, 0.25], ["Y", "4c", 0, 0.43, 0.25], ["Au", "4c", 0, 0.6601, 0.25], ["Zn", "4c", 0, 0.8442, 0.25]], "relaxed_in": "r²SCAN", "starting_structure": "a calculated one from the Alexandria database"}, "values": {"plasma_frequency_eV": 2.5, "rms_fermi_velocity_1e5_m_per_s": 3.05, "resistivity_times_mean_free_path_1e-16_ohm_m2": 26.3, "lowest_plasma_frequency_eV": 2.02, "highest_plasma_frequency_eV": 2.74, "resistivity_times_mean_free_path_along_best_axis_1e-16_ohm_m2": 22.7, "resistivity_times_mean_free_path_along_worst_axis_1e-16_ohm_m2": 35.6}, "ground_state": {"method": "r²SCAN", "program": "dft", "energy_above_hull_meV_per_atom": 67, "magnetic_order": "antiferromagnetic"}, "notes_on_the_results": {"notes": ["The plasma frequency is 2.74 eV along a, 2.67 along c and 2.02 along b, with a root mean square of 2.50. On their own k-mesh, these sums have 0.64 states per eV and atom at the Fermi level.", "The resistivity times λ is 22.7 × 10⁻¹⁶ Ω m² along a, 23.8 along c and 35.6 along b, with a harmonic mean of 26.3."]}, "run_times": {"this_property": ["r²SCAN single point with band energies, 15 runs (20 atoms, 192 k-points, spin-polarised): from 48 s (bands at 125 k-points) to 2.6 min (bands at 427 k-points) on 16 vCPUs (AMD EPYC), summing to 30 min.", "BoltzTraP2, band interpolation and Boltzmann transport, 5 runs (20 atoms): from 4 s (22 bands, 48 irreducible k-points) to 33 s (28 bands, 2,300 irreducible k-points) on 4 vCPUs (AMD EPYC), summing to 56 s.", "Together these used 8.0 vCPU-hours."]}}